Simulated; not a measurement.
{"title": "Later ligand exchange, on α-cristobalite SiO₂(101) with 4.9 single silanols per nm²: first Hf(NEtMe)₄ binds at O–H and loses NEtMe as HNEtMe; and in this step the grafted group loses NEtMe as HNEtMe to another O–H", "sort": "later ligand exchange", "process": "Steps of this sort occur in a precursor's half-cycle of atomic layer deposition. These molecules and this surface are one of many combinations that were calculated for comparison, and need not be a working process.", "equation": "O–H* + O–Hf(NEtMe)₃* → (O)₂Hf(NEtMe)₂* + HNEtMe", "notation": "A star marks what is bound to the surface. The atoms before a grafted atom count the surface's hydrogens that its ligands have taken, and it may be bonded to more. NEtMe is ethylmethylamido.", "surface": "α-cristobalite SiO₂(101) with 4.9 single silanols per nm², carrying the product of O–H* + Hf(NEtMe)₄ → O–Hf(NEtMe)₃* + HNEtMe. Its Hf atom is bonded to one O and one OH of the face's own", "molecules": ["Hf(NEtMe)₄, tetrakis(ethylmethylamido)hafnium (TEMAH)", "HNEtMe, ethylmethylamine"], "series": [{"series": "on several surfaces: first Hf(NEtMe)₄ binds at X–H and loses NEtMe as HNEtMe; and in this step the grafted group loses NEtMe as HNEtMe to another X–H", "what_changes": "the surface", "here": "α-cristobalite SiO₂(101) with 4.9 single silanols per nm²"}, {"series": "on α-cristobalite SiO₂(101) with 4.9 single silanols per nm²: first HfL₄ binds at O–H and loses L as HL; and in this step the grafted group loses L as HL to another O–H", "what_changes": "the ligand L", "here": "NEtMe"}, {"series": "on α-cristobalite SiO₂(101) with 4.9 single silanols per nm²: Hf(NEtMe)₄ loses one NEtMe after another, the first as it arrives from the gas", "what_changes": "the number of ligands already lost", "here": 1}], "method": {"slab": "The slab was cut from the bulk crystal, with two sheets of tetrahedra. Its lowest layers are held at the bulk's places, and their cut bonds are capped with H. Its top was annealed with the learned potential PET-MAD-S 1.6, and r²SCAN+rVV10 then chose among several forms. The cell has r²SCAN+rVV10's own lattice constants. For this record DFT relaxed all but the 40 held atoms of the slab's 148 (HfSi₃₂C₉H₃₉N₃O₆₄), in a periodic cell of 12.86 by 12.86 Å at 99° (1.63 nm²) that is 25 Å high.", "dft": "Plane-wave PAW DFT in our DFT code, with a cutoff of 540 eV (around which the plane waves fade out), the Γ point alone, Gaussian smearing of 0.01 eV and a dipole correction. Each gas is one molecule in a box, at the same cutoff. Structures were converged on r²SCAN+rVV10's own forces, to 0.03 eV/Å unless a doubt says otherwise, by our optimiser, in which a learned potential only chooses the next point. Each energy is then a single point with a search for lower electronic states, magnetic ones included. The values in HSE06-D3(BJ), rev-vdW-DF2, RPBE and ωB97M-V are such single points on r²SCAN+rVV10's structures, and not those methods' own minima or saddles. RPBE has no dispersion term, so can put a state that dispersion binds, as it does a large adsorbed molecule, far too high.", "search": "Paths were searched with the potential PET-MAD (PET-MAD-S 1.6, learned from r²SCAN without spin), with D3(BJ) added. From 9 choices of reacting atoms it relaxed 224 poses with the bonds half made, tried to climb from 32 of them to saddles, and drove the bonds from 20 other starts, and found 46 paths, repeats included. The choices were of these sorts: at an OH bonded to one Hf and one Si, with that group's own hydrogen; at an OH bonded to one Si, with that group's own hydrogen. A second learned potential made 192 further searches for saddles. The path that is given began as the second potential's proposal. 9 of the lowest paths were then tried in DFT. The record gives one that runs downhill from the gas if there is one, and otherwise the lowest, preferring those without side reactions. Each saddle has a negative curvature in DFT, and was followed down on both sides. A lower path, or another reaction altogether, may exist.", "zero_point_terms": "They are harmonic, from the vibrations of 17 atoms at and around the reacting bonds, with all the others held. Each is for r²SCAN+rVV10's own states, and needn't suit a method whose value is between others. None is given for a value whose free molecule isn't wholly among those atoms.", "warnings": "The optimiser's points go through the program's interface for dynamics, which can warn of a trajectory's energy whenever the search jumps to an unrelated structure. A real change of electronic state at a given structure shows against its single point, and is then listed as a doubt."}, "known_errors": ["This sort of step missed our check against measurements. Against 4 measured apparent activation energies, of silanes with silica's OH and of water with Al–CH₃, with zero-point terms added, r²SCAN+rVV10 was off by 0.27 eV on average (31% of their mean size), and too low in 2. On the same structures the error was 0.26 eV (30%) in HSE06-D3(BJ), 0.28 eV (33%) in rev-vdW-DF2, 0.48 eV (56%) in RPBE. Of 5 differences over 0.3 eV between those cases, r²SCAN+rVV10 had the right sign in 3, and was off by 0.45 eV (55%) on average. One reference was measured in supercritical CO₂, and one is our slope through two measured rates. No barrier of a metal precursor, or on a nitride, was checked. As a rough test of energies, one molecule's ligand exchanges in r²SCAN+rVV10 released this share of a whole cycle's measured heat, which includes the film's condensation: 72% for Al₂O₃.", "In 97 random steps of this kind, searched with one potential, a second search with twice the tries found a path more than 0.1 eV lower, or one with no barrier, in 16, where barriers averaged 0.9 eV. Three slower ones hadn't ended, and neither search can find a mechanism that wasn't among its routes.", "On our structures, mostly of non-metals, VASP's single points repeated 133 of r²SCAN+rVV10's barriers to 0.008 eV on average (1% of their mean size), and 159 reaction energies to 0.012 eV (1%). A finer k-mesh moved such values by under 0.01 eV on average (under 1%), and by 0.17 eV at most.", "Energies are electronic ones, extrapolated to no smearing, with no zero-point, thermal or entropy terms and no spin–orbit coupling. They hold for this slab and coverage, and the slab's size wasn't varied for this case."], "reacting_bonds": {"site_and_mechanism": "at an OH bonded to one Si, with that group's own hydrogen", "bonds_to_form": ["H109–N115", "Hf112–O105"], "bonds_to_break": ["O105–H109"], "bonds_free_to_break_or_stay": ["Hf112–N115"]}, "outcome": "Two saddles were found on the path. The path's largest rise is from the path's end to the products apart.", "values": [{"quantity": "barrier", "definition": "The energy of saddle 2 less that of intermediate 1. It's the path's largest rise from a minimum to a later saddle. In HSE06-D3(BJ), RPBE and ωB97M-V, another of the path's saddles or minima gives a larger value, which is the one given.", "eV": {"r²SCAN+rVV10": 0.03, "HSE06-D3(BJ)": 0.05, "rev-vdW-DF2": 0.05, "RPBE": 0.08, "ωB97M-V": 0.07}, "agreement": "The slab's 4 methods with dispersion span 0.04 eV.", "zero_point_term_to_add_eV": {"r²SCAN+rVV10": 0.0}}, {"quantity": "reverse barrier", "definition": "The energy of saddle 1 less that of the path's end. It's the largest such rise on the way back from the path's end.", "eV": {"r²SCAN+rVV10": 0.38, "HSE06-D3(BJ)": 0.39, "rev-vdW-DF2": 0.3, "RPBE": 0.29, "ωB97M-V": 0.57}, "agreement": "The slab's 4 methods with dispersion span 0.27 eV, or 71% of r²SCAN+rVV10's value.", "zero_point_term_to_add_eV": {"r²SCAN+rVV10": -0.15}}, {"quantity": "largest rise", "definition": "Each method's own largest rise from one state to a later one, between the reactants and the products, among the states that it calculated. In r²SCAN+rVV10 it's from the path's end to the products apart.", "eV": {"r²SCAN+rVV10": 0.34, "HSE06-D3(BJ)": 0.21, "rev-vdW-DF2": 0.21, "RPBE": 0.08, "ωB97M-V": 0.42}, "agreement": "The slab's 4 methods with dispersion span 0.21 eV, or 62% of r²SCAN+rVV10's value."}, {"quantity": "reaction energy", "definition": "The energy of the products apart less that of the surface before the step. It's negative where the step releases energy. The surface after was relaxed from this path's end, and may not be in its lowest form.", "eV": {"r²SCAN+rVV10": -0.09, "HSE06-D3(BJ)": -0.18, "rev-vdW-DF2": -0.15, "RPBE": -1.2, "ωB97M-V": -0.13}, "agreement": "The slab's 4 methods with dispersion agree on the sign, and span 0.09 eV. RPBE, without dispersion, has the same sign as r²SCAN+rVV10."}, {"quantity": "reaction energy to the lowest product found", "definition": "The same equation's energy, to the lowest product of a separate search over sites and conformers, which a learned potential proposed and DFT relaxed. No path to that product was calculated. This case's series take this value. Its route or site, before it relaxed: at an OH bonded to one Si, with that group's own hydrogen. In it O105 is bonded to Si82 and Hf112; Hf112 is bonded to O98, O105, N139 and N127.", "eV": {"r²SCAN+rVV10": -0.28, "HSE06-D3(BJ)": -0.35, "rev-vdW-DF2": -0.35, "RPBE": -1.35, "ωB97M-V": -0.26}, "agreement": "The slab's 4 methods with dispersion agree on the sign, and span 0.09 eV, or 32% of r²SCAN+rVV10's value. RPBE, without dispersion, has the same sign as r²SCAN+rVV10."}, {"quantity": "reaction energy before anything leaves", "definition": "The energy of the path's end less that of the surface before the step.", "eV": {"r²SCAN+rVV10": -0.43, "HSE06-D3(BJ)": -0.4, "rev-vdW-DF2": -0.36, "RPBE": -0.29, "ωB97M-V": -0.55}, "agreement": "The slab's 4 methods with dispersion agree on the sign, and span 0.19 eV, or 44% of r²SCAN+rVV10's value. RPBE, without dispersion, has the same sign as r²SCAN+rVV10.", "zero_point_term_to_add_eV": {"r²SCAN+rVV10": 0.07}}, {"quantity": "desorption energy of what leaves", "definition": "The energy of the products apart less that of the path's end. It includes the surface's relaxation afterwards, and no barrier to it was searched for.", "eV": {"r²SCAN+rVV10": 0.34, "HSE06-D3(BJ)": 0.21, "rev-vdW-DF2": 0.21, "RPBE": -0.91, "ωB97M-V": 0.42}, "agreement": "The slab's 4 methods with dispersion agree on the sign, and span 0.21 eV, or 62% of r²SCAN+rVV10's value. RPBE, without dispersion, has the opposite sign to r²SCAN+rVV10."}], "rate_constants": {"about": "log₁₀ of rates in s⁻¹ over one saddle at one site, by harmonic transition-state theory. Each takes its method's energies, and r²SCAN+rVV10's quantum vibrations of the atoms that the zero-point terms cover, with those under 50 cm⁻¹ raised to that. The spread is that of the methods with dispersion. It isn't the whole error, since tunnelling, other paths, anharmonic motion and the other atoms' entropy are left out. None is given where a barrier is too low for the theory, or from a molecule that the method binds by under 3kT. They haven't been checked against measurements, and aren't rates of growth or etching.", "tables": [{"of": "Backwards from the path's end over saddle 1. The molecule can desorb instead, so this doesn't rank gases by how readily they react.", "rates": [{"celsius": 100, "log10_per_second": {"r²SCAN+rVV10": 9.3, "HSE06-D3(BJ)": 9.2, "rev-vdW-DF2": 10.4, "RPBE": null, "ωB97M-V": 6.8}, "spread_in_decades": 3.6}, {"celsius": 200, "log10_per_second": {"r²SCAN+rVV10": 10.0, "HSE06-D3(BJ)": 9.9, "rev-vdW-DF2": 10.9, "RPBE": null, "ωB97M-V": 8.0}, "spread_in_decades": 2.9}, {"celsius": 300, "log10_per_second": {"r²SCAN+rVV10": 10.5, "HSE06-D3(BJ)": 10.4, "rev-vdW-DF2": 11.2, "RPBE": null, "ωB97M-V": 8.8}, "spread_in_decades": 2.4}, {"celsius": 400, "log10_per_second": {"r²SCAN+rVV10": 10.8, "HSE06-D3(BJ)": null, "rev-vdW-DF2": null, "RPBE": null, "ωB97M-V": 9.4}}]}]}, "states": {"about": "All of these are r²SCAN+rVV10's, unless a key names another method. An atom's number is its place in the cell, and a bonded neighbour is any atom within about 1.3 times the sum of the covalent radii, which at a saddle can be a mere contact. Energies count from the surface before the step, with any arriving gas far away. An imaginary wavenumber is from DFT's curvature along a direction that the optimiser's model gave, so its size is a lower limit. Stiff vibrations are the harmonic ones above 1300 cm⁻¹, of the atoms around the reacting bonds alone. A slab's gap and edges are those of the whole thin slab at its k-points, surface states and underside included, so they aren't the material's own. Where a molecule has no bound empty level, its LUMO is a state of its box. The dipole is the whole cell's, and is positive where its positive end is on top.", "in_order": [{"state": "the surface before the step", "is": "a minimum", "energy_eV": 0.0, "lengths_Å": {"H109–N115": 1.73, "Hf112–O105": 3.61, "O105–H109": 1.02, "Hf112–N115": 2.11}, "bonded_neighbours_Å": {"O105": "H109 1.02, Si82 1.61", "H109": "O105 1.02", "Hf112": "O98 1.99, O104 2.53, N127 2.03, N139 2.04, N115 2.11", "N115": "C116 1.46, C114 1.48, Hf112 2.11"}, "bader_charges_e": {"O105": -1.52, "H109": 0.62, "Hf112": 2.52, "N115": -1.26}, "gap_eV": {"r²SCAN+rVV10": 3.57, "HSE06-D3(BJ)": 4.36}, "band_edges_from_the_vacuum_eV": {"r²SCAN+rVV10": {"highest_filled": -4.76, "lowest_empty": -1.2}, "HSE06-D3(BJ)": {"highest_filled": -5.38, "lowest_empty": -1.02}}, "dipole_e_Å": 0.29}, {"state": "the path's start", "is": "a minimum", "energy_eV": -0.07, "lengths_Å": {"H109–N115": 1.62, "Hf112–O105": 3.71, "O105–H109": 1.04, "Hf112–N115": 2.13}, "bonded_neighbours_Å": {"O105": "H109 1.04, Si82 1.60", "H109": "O105 1.04", "Hf112": "O98 1.99, O104 2.53, N127 2.01, N139 2.04, N115 2.13", "N115": "C116 1.47, C114 1.48, Hf112 2.13"}, "bader_charges_e": {"O105": -1.52, "H109": 0.62, "Hf112": 2.51, "N115": -1.26}, "gap_eV": {"r²SCAN+rVV10": 3.81, "HSE06-D3(BJ)": 4.6}, "dipole_e_Å": 0.34}, {"state": "saddle 1", "is": "a saddle", "energy_eV": -0.04, "lengths_Å": {"H109–N115": 1.34, "Hf112–O105": 3.63, "O105–H109": 1.17, "Hf112–N115": 2.18}, "angles_deg": {"O105–H109–N115": 176, "Hf112–N115–H109": 100, "H109–O105–Hf112": 35, "N115–Hf112–O105": 43}, "imaginary_wavenumber_per_cm": 512, "bonded_neighbours_Å": {"O105": "H109 1.17, Si82 1.59", "H109": "O105 1.17, N115 1.34", "Hf112": "O98 1.97, O104 2.52, N127 2.01, N139 2.03, N115 2.18", "N115": "H109 1.34, C116 1.47, C114 1.48, Hf112 2.18"}, "bader_charges_e": {"O105": -1.54, "H109": 0.58, "Hf112": 2.52, "N115": -1.24}, "gap_eV": {"r²SCAN+rVV10": 3.96, "HSE06-D3(BJ)": 4.72}, "dipole_e_Å": 0.5}, {"state": "intermediate 1", "is": "a minimum", "energy_eV": -0.12, "lengths_Å": {"H109–N115": 1.09, "Hf112–O105": 3.61, "O105–H109": 1.53, "Hf112–N115": 2.26}, "bonded_neighbours_Å": {"O105": "Si82 1.57", "H109": "N115 1.09", "Hf112": "O98 1.95, O104 2.48, N127 2.01, N139 2.02, N115 2.26", "N115": "H109 1.09, C116 1.48, C114 1.49, Hf112 2.26"}, "bader_charges_e": {"O105": -1.58, "H109": 0.52, "Hf112": 2.52, "N115": -1.22}, "gap_eV": {"r²SCAN+rVV10": 4.13, "HSE06-D3(BJ)": 4.84}, "dipole_e_Å": 0.74}, {"state": "saddle 2", "is": "a saddle", "energy_eV": -0.09, "lengths_Å": {"H109–N115": 1.07, "Hf112–O105": 3.11, "O105–H109": 1.58, "Hf112–N115": 2.29}, "angles_deg": {"O105–H109–N115": 161, "Hf112–N115–H109": 90, "H109–O105–Hf112": 54, "N115–Hf112–O105": 55}, "imaginary_wavenumber_per_cm": 27, "bonded_neighbours_Å": {"O105": "Si82 1.57", "H109": "N115 1.07", "Hf112": "O98 1.95, O104 2.51, N127 2.01, N139 2.03, N115 2.29", "N115": "H109 1.07, C116 1.48, C114 1.48, Hf112 2.29"}, "bader_charges_e": {"O105": -1.59, "H109": 0.5, "Hf112": 2.53, "N115": -1.22}, "gap_eV": {"r²SCAN+rVV10": 4.01, "HSE06-D3(BJ)": 4.72}, "dipole_e_Å": 0.69}, {"state": "the path's end", "is": "a minimum", "energy_eV": -0.43, "lengths_Å": {"H109–N115": 1.02, "Hf112–O105": 2.17, "O105–H109": 1.93, "Hf112–N115": 2.44}, "bonded_neighbours_Å": {"O105": "Si82 1.59, Hf112 2.17", "H109": "N115 1.02", "Hf112": "O98 1.99, O105 2.17, O104 2.68, N127 2.02, N139 2.10, N115 2.44", "N115": "H109 1.02, C116 1.47, C114 1.49, Hf112 2.44"}, "bader_charges_e": {"O105": -1.58, "H109": 0.42, "Hf112": 2.6, "N115": -1.14}, "gap_eV": {"r²SCAN+rVV10": 3.63, "HSE06-D3(BJ)": 4.36}, "dipole_e_Å": 0.57}, {"state": "the surface after the step", "is": "a minimum", "lengths_Å": {"Hf112–O105": 1.97}, "stiff_vibrations_per_cm": [3758], "bonded_neighbours_Å": {"O105": "Si82 1.60, Hf112 1.97", "Hf112": "O105 1.97, O98 1.98, N139 2.01, N127 2.02"}, "bader_charges_e": {"O105": -1.52, "Hf112": 2.54}, "gap_eV": {"r²SCAN+rVV10": 3.95, "HSE06-D3(BJ)": 4.74}, "band_edges_from_the_vacuum_eV": {"r²SCAN+rVV10": {"highest_filled": -5.09, "lowest_empty": -1.14}, "HSE06-D3(BJ)": {"highest_filled": -5.72, "lowest_empty": -0.97}}, "dipole_e_Å": 0.35, "other_bonds_since_the_reactants": "O104–Hf112 parted"}, {"state": "the leaving gas", "is": "a molecule of C₃H₉N", "lengths_Å": {"H109–N115": 1.01}, "bonded_neighbours_Å": {"H109": "N115 1.01", "N115": "H109 1.01, C116 1.45, C114 1.45"}, "bader_charges_e": {"H109": 0.33, "N115": -1.03}, "homo_lumo_gap_eV": {"r²SCAN+rVV10": 5.15, "HSE06-D3(BJ)": 5.6}}]}, "structures": {"about": "Positions in Å of the reacting groups and the atoms that hold them, with the vacuum along +z. The slab is periodic in its plane, so two bonded atoms may be printed a cell apart. The minima and saddles are r²SCAN+rVV10's.", "the path's start": "Si82 3.33 2.79 12.80; O98 3.60 -1.43 13.81; O104 6.66 -0.99 14.20; O105 3.00 2.13 14.22; H109 3.73 1.68 14.81; Hf112 4.51 -1.01 15.53; C113 5.00 1.32 18.35; C114 4.24 1.67 17.08; N115 4.81 1.08 15.85; C116 6.03 1.80 15.46; H117 6.05 1.62 18.29; H118 4.97 0.24 18.53; H119 4.56 1.81 19.21; H120 3.21 1.33 17.17; H121 4.22 2.76 16.95; H122 5.88 2.88 15.58; H123 6.26 1.64 14.41; H124 6.91 1.52 16.04; N127 2.88 -1.17 16.70; N139 5.70 -2.32 16.53", "saddle 1": "Si82 3.31 2.78 12.82; O98 3.60 -1.44 13.81; O104 6.65 -0.97 14.20; O105 3.03 2.08 14.21; H109 3.85 1.64 14.91; Hf112 4.49 -0.98 15.50; C113 5.00 1.29 18.29; C114 4.23 1.72 17.05; N115 4.76 1.17 15.78; C116 6.01 1.84 15.42; H117 6.05 1.58 18.23; H118 4.95 0.21 18.42; H119 4.59 1.76 19.18; H120 3.19 1.41 17.15; H121 4.23 2.82 16.97; H122 5.93 2.92 15.61; H123 6.21 1.73 14.35; H124 6.88 1.47 15.97; N127 2.87 -1.12 16.68; N139 5.66 -2.31 16.51", "saddle 2": "Si82 3.31 2.71 12.82; O98 3.56 -1.40 13.80; O104 6.62 -0.90 14.20; O105 3.12 1.88 14.14; H109 4.33 1.86 15.16; Hf112 4.42 -0.65 15.39; C113 5.46 1.46 18.32; C114 4.68 2.04 17.16; N115 5.07 1.51 15.84; C116 6.37 2.04 15.39; H117 6.53 1.62 18.21; H118 5.29 0.38 18.40; H119 5.15 1.92 19.25; H120 3.61 1.83 17.28; H121 4.80 3.13 17.14; H122 6.46 3.10 15.64; H123 6.44 1.95 14.30; H124 7.21 1.50 15.83; N127 2.81 -0.62 16.59; N139 5.42 -2.05 16.46", "the path's end": "Si82 3.42 2.56 12.79; O98 3.53 -1.28 13.80; O104 6.59 -0.76 14.25; O105 3.48 1.66 14.10; H109 4.84 2.42 15.25; Hf112 4.18 -0.07 15.22; C113 5.64 1.85 18.44; C114 4.99 2.50 17.24; N115 5.40 1.92 15.94; C116 6.80 2.21 15.60; H117 6.73 1.92 18.41; H118 5.37 0.79 18.51; H119 5.31 2.34 19.35; H120 3.90 2.40 17.30; H121 5.22 3.57 17.23; H122 7.04 3.26 15.81; H123 6.96 2.03 14.54; H124 7.49 1.58 16.16; N127 2.55 0.00 16.41; N139 5.17 -1.38 16.53"}, "run_times": ["search for the lowest product with the learned potential PET-MAD and D3(BJ), 2 runs (148 to 161 atoms): 579 to 1,077 s each on 16 vCPUs (AMD EPYC, Intel Xeon).", "first guesses at the step's saddles with the learned potential PET-MAD and D3(BJ), 2 runs (148 to 161 atoms): 777 to 890 s each on 16 vCPUs (AMD EPYC).", "relaxations with a learned potential, and not DFT, 2 runs (135 to 148 atoms): 25 to 71 s each on one shared H100.", "checks of the proposed structures with the learned potential PET-MAD and D3(BJ), 3 runs (148 to 161 atoms): 67 to 411 s each on 8 vCPUs (AMD EPYC, Intel Xeon).", "r²SCAN+rVV10 relaxation in our DFT code, with the learned potential PET-MAD choosing the steps, 12 runs (112 to 148 atoms): 32 to 255 s each on 16 vCPUs (AMD EPYC, Intel Xeon).", "r²SCAN+rVV10 single point in our DFT code, with a search for lower electronic states, 18 runs (112 to 148 atoms): 43 to 207 s each on 16 vCPUs (AMD EPYC, AMD EPYC 9755, Intel Xeon).", "r²SCAN+rVV10 relaxation of a molecule in our DFT code, with the learned potential PET-MAD choosing the steps (49 atoms): 60 s on 16 vCPUs (AMD EPYC).", "r²SCAN+rVV10 single point of a molecule in our DFT code, with a search for lower electronic states (49 atoms): 68 s on 16 vCPUs (AMD EPYC).", "search for the step's paths with the learned potential PET-MAD and D3(BJ) (148 atoms): 4,498 s on 16 vCPUs (AMD EPYC).", "searches for saddles and their ends with a learned potential, and not DFT, 3 runs (148 atoms): 49 to 150 s each on one shared H100.", "turning groups about their bonds, with no energies: 3 s on 4 vCPUs (AMD EPYC).", "r²SCAN+rVV10 search for saddles and their ends in our DFT code, with the learned potential PET-MAD choosing the steps (148 atoms): 1,721 s on 16 vCPUs (AMD EPYC).", "r²SCAN+rVV10 relaxation of a molecule in our DFT code, with the learned potential PET-MAD choosing the steps, 2 runs (13 atoms): 26 to 42 s each on 8 vCPUs (AMD EPYC, AMD EPYC 9755).", "r²SCAN+rVV10 single point of a molecule in our DFT code, with a search for lower electronic states, 2 runs (13 atoms): 34 to 77 s each on 8 vCPUs (AMD EPYC, AMD EPYC 9755).", "rev-vdW-DF2 single point in our DFT code, with a search for lower electronic states, 2 runs (135 to 148 atoms): 47 to 84 s each on 16 vCPUs (AMD EPYC, Intel Xeon).", "RPBE single point in our DFT code, with a search for lower electronic states, 2 runs (135 to 148 atoms): 48 to 76 s each on 16 vCPUs (AMD EPYC, AMD EPYC 9755).", "HSE06-D3(BJ) single point in our DFT code, with a search for lower electronic states (135 atoms): 237 s on 16 vCPUs (AMD EPYC).", "ωB97M-V single point in our DFT code, with a search for lower electronic states (135 atoms): 1,019 s on 16 vCPUs (AMD EPYC 9755).", "rev-vdW-DF2 single point of a molecule in our DFT code, with a search for lower electronic states (13 atoms): 35 s on 8 vCPUs (Intel Xeon).", "RPBE single point of a molecule in our DFT code, with a search for lower electronic states (13 atoms): 21 s on 8 vCPUs (Intel Xeon).", "HSE06-D3(BJ) single point of a molecule in our DFT code, with a search for lower electronic states (13 atoms): 49 s on 8 vCPUs (Intel Xeon).", "ωB97M-V single point of a molecule in our DFT code, with a search for lower electronic states (13 atoms): 121 s on 8 vCPUs (Intel Xeon).", "HSE06-D3(BJ) single point in our DFT code, with a search for lower electronic states (148 atoms): 14 s on one H200.", "ωB97M-V single point in our DFT code, with a search for lower electronic states (148 atoms): 34 s on one H200.", "rev-vdW-DF2 single points on 6 structures in our DFT code, with a search for lower electronic states (148 atoms): 584 s on 16 vCPUs (AMD EPYC 9755).", "RPBE single points on 6 structures in our DFT code, with a search for lower electronic states (148 atoms): 273 s on 16 vCPUs (Intel Xeon).", "HSE06-D3(BJ) single points on 6 structures in our DFT code, with a search for lower electronic states (148 atoms): 1,620 s on 16 vCPUs (AMD EPYC).", "ωB97M-V single points on 6 structures in our DFT code, with a search for lower electronic states (148 atoms): 12,337 s on 16 vCPUs (Intel Xeon).", "r²SCAN+rVV10 force constants by finite differences in our DFT code, 7 runs (135 to 148 atoms): 509 to 2,399 s each on 16 vCPUs (AMD EPYC, AMD EPYC 9755, Intel Xeon).", "r²SCAN+rVV10 force constants by finite differences in our DFT code (13 atoms): 338 s on 8 vCPUs (Intel Xeon)."]}